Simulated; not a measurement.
{"formula": "Cr2Ru2N", "space_group": "R-3m", "property": "plasma frequency and Fermi velocity", "method": {"name": "r²SCAN", "program": "The DFT code and BoltzTraP2 26.3.1", "known_error": "In our tests on 28 metals, its plasma frequencies missed the measured ones by 13% in the median and were mostly too high, most of all in the magnets Fe and FeSn, at 1.7 and 2.6 times the measured."}, "notes": ["BoltzTraP2 interpolated the bands from 6089 irreducible k-points. The sums over the Fermi surface are at 300 K, without spin–orbit coupling, averaged over magnetic domains. The plasma frequency is Drude's, unscreened. All electrons are taken to have one mean free path λ, which isn't calculated. Correlations that make electrons heavier are left out.", "These are the figures of the magnetic order that is given, and can change much with that order.", "The remaining notes are on the crystal's structure and ground state.", "r²SCAN can give a metal moments that are too large, or that the real one lacks, and can choose the wrong order.", "r²SCAN puts the magnetic metals Cr, Fe and Co too low in energy beside many of their compounds, so this crystal's energy above the hull may be too high."], "caution": "The crystal's structure or ground state is in some doubt; see the notes after the results.", "values": {"plasma_frequency_eV": 3.2, "rms_fermi_velocity_1e5_m_per_s": 2.75, "resistivity_times_mean_free_path_1e-16_ohm_m2": 14.5, "lowest_plasma_frequency_eV": 1.63, "highest_plasma_frequency_eV": 3.74, "resistivity_times_mean_free_path_along_best_axis_1e-16_ohm_m2": 10.9, "resistivity_times_mean_free_path_along_worst_axis_1e-16_ohm_m2": 41.6}, "structure": {"cell": {"a": 2.713, "c": 26.473}, "sites": [["Cr", "6c", 0, 0, 0.3796], ["Ru", "6c", 0, 0, 0.124], ["N", "3a", 0, 0, 0]], "relaxed_in": "r²SCAN", "starting_structure": "a calculated one, made by putting other elements into a structure from the Materials Project or the Crystallography Open Database and relaxing it with the learned potential PET-OMat"}, "ground_state": {"method": "r²SCAN", "program": "dft", "energy_above_hull_meV_per_atom": 170, "magnetic_order": "antiferromagnetic"}, "notes_on_the_results": {"notes": ["The plasma frequency is 3.74 eV in the ab plane and 1.63 along c, with a root mean square of 3.20. On their own k-mesh, these sums have 0.58 states per eV and atom at the Fermi level.", "The resistivity times λ is 10.9 × 10⁻¹⁶ Ω m² in the ab plane and 41.6 along c, with a harmonic mean of 14.5.", "The remaining notes are on the crystal's structure and ground state.", "In its magnetic order, a distortion strains the crystal by up to 0.2% and shifts atoms by up to 0.02 Å, which is averaged out in the structure that is given."]}, "run_times": {"this_property": ["r²SCAN single point with band energies, 30 runs (20 atoms, 600 k-points, spin-polarised): from 67 s (bands at 102 k-points) to 2.8 min (bands at 381 k-points) on 16 vCPUs, summing to 57 min.", "BoltzTraP2, band interpolation and Boltzmann transport, 4 runs (20 atoms, 26 bands): from 6 s (102 irreducible k-points) to 27 s (2,014 irreducible k-points) on 4 vCPUs (AMD EPYC), summing to 48 s.", "BoltzTraP2, band interpolation and Boltzmann transport (20 atoms, 26 bands, 6,089 irreducible k-points): 1.9 min on 32 vCPUs (Intel Xeon).", "Together these used 16 vCPU-hours."]}}